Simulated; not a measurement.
{"formula": "Sr3Fe2Ge3O12", "space_group": "Ia-3d", "property": "band gap and magnetic moments under pressure", "method": {"name": "r²SCAN+U (U = 2.5 eV on Fe), from cells of slightly less and more volume with the shape and atoms relaxed, at 0 K", "program": "dft", "known_error": "In our tests of r²SCAN on nine mostly stiff crystals without moments, the gap's dE/d ln V was on average 1.0 eV from the measured one and its dE/dP 7 meV per GPa, though a soft crystal's error per GPa can be many times that, and those tests say nothing of a magnet's slopes."}, "notes": ["The remaining notes are on the crystal's structure and ground state.", "In our tests on oxides, the gap in r²SCAN with a U missed measured ones by 0.5 eV on average, and was about as often too wide as too narrow.", "r²SCAN+U can choose the wrong magnetic order, or give one to a crystal that really has none."], "caution": "Some of these results are doubtful; see the notes after them.", "structure": {"cell": {"a": 12.639}, "sites": [["Sr", "24c", 0.125, 0, 0.25], ["Fe", "16a", 0, 0, 0], ["Ge", "24d", 0.375, 0, 0.25], ["O", "96h", 0.0379, 0.0472, 0.6505]], "relaxed_in": "r²SCAN+U (U = 2.5 eV on Fe)", "starting_structure": "a guess, made by putting other elements into another crystal's structure, and relaxing or resizing it with learned potentials"}, "values": {"gap_slope_with_pressure_meV_per_GPa": 13.9, "gap_slope_with_log_volume_eV": -1.89, "least_direct_gap_slope_with_log_volume_eV": null, "log_moment_slope_with_log_volume": 0.0, "hydrostatic_bulk_modulus_GPa": 136}, "ground_state": {"method": "r²SCAN+U", "program": "dft", "energy_above_hull_meV_per_atom": 0, "band_gap_eV": 2.75, "magnetic_order": "antiferromagnetic"}, "notes_on_the_results": {"notes": ["With 2% less and more volume (steps of 0.02 in ln V), and the shape and atoms relaxed, in the same magnetic order, the pressure changes by +2.85 and −2.60 GPa, which is a bulk modulus of 136 GPa.", "The r²SCAN+U gap changes by +36 meV when squeezed and by −40 meV when stretched, so dE/d ln V is −1.89 eV and dE/dP is 13.9 meV per GPa.", "The least direct gap changes by +39 meV when squeezed and by −51 meV when stretched. Those make no single slope. The squeezed side alone gives a dE/d ln V of −1.97 eV and the stretched side −2.54, and neither counts as a result.", "The integral of the spin density's size, which is 0.50 μB per atom, changes by −0.01% when squeezed and by +0.01% when stretched, so d ln m/d ln V is 0.00."]}, "run_times": {"this_property": ["r²SCAN+U relaxation in a fixed cell, 3 runs (160 atoms, 3×3×3 k-mesh, spin-polarised): from 6.0 min (4 steps) to 10 min (5 steps) on 16 vCPUs (Intel Xeon), summing to 26 min.", "r²SCAN+U single point with band energies, 3 runs (160 atoms, 3×3×3 k-mesh, bands at 21 k-points, spin-polarised): 15 to 20 min each on 16 vCPUs (Intel Xeon), summing to 54 min.", "Together these used 21 vCPU-hours."]}}